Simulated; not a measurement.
{"formula": "HfS2", "space_group": "P-3m1", "property": "a dopant's or impurity's charge states, levels and formation energy", "of": {"defect": "Mn on Hf's site"}, "series": ["Guests on Hf's site in HfS2 (P-3m1)", "Mn on Hf's site in different crystals"], "results": {"r²SCAN+rVV10": {"method": {"name": "r²SCAN+rVV10 supercell at one k-point, searched from several starting structures in PBEsol, corrected for its size, and set against HSE06's band edges, with the energies of the states that are stable or nearly so from a larger supercell of 108 atoms at four k-points", "program": "VASP 6.6.1 for the supercells and the alignment of the band edges, and our DFT code for the host's permittivities, gap in HSE06 and competing phases, with our own scripts for the search, the relaxations and the size correction", "known_error": "As it's run here, against 45 measured levels of 3d metals on a site (19 in Si or Ge), this method was 0.21 eV off on average, or 17% of the gap (101% at worst), and mostly too high, where guessing mid-gap is 24% off. Any that it didn't find in the gap (8) count as at its edge. That missed our pass mark, since it often mistook the change from one guest to another. As it's run here, 30 levels of 3d metals were 0.19 eV from measured ones on average, or 22% of their mean depth, and mostly too high. Any that it didn't find in the gap (1) count as at its edge. The tests of the method as it's run here weren't blind: the calculation, and our rules for which values count, were refined after results on those cases had been seen, though nothing was fitted to them. With earlier builds and no larger supercell, a blind test passed our mark on 28 levels of Ti to Cu, nearly all in tetrahedral semiconductors, whose depths were 0.18 eV from measured ones on average (21% of the mean depth), though both in gaps of over 3.5 eV were 0.8 eV too high. Formation energies were checked only for 8 interstitial 3d metals in Si, and were 0.43 eV (16%) from measured ones on average, and mostly too low.", "formation_energies": "They are VASP's, all lowered by 0.11 eV, which is our DFT code's difference from it on single points at a charge of 0, each with its own elements. That is because VASP's PAW files here are lighter."}, "values": {"host_band_gap_in_HSE06_eV": 1.85, "stable_charges": [0, -1], "transition_levels": [{"charges": "0/-1", "above_valence_band_eV": 1.05, "below_conduction_band_eV": 0.81}], "formation_energy_with_fermi_level_at_valence_band_top_eV": {"0": 0.58, "-1": 1.63}, "formation_energy_with_fermi_level_in_mid_gap_eV": 0.58, "growth_for_these_energies": {"favours_the_defect": "most", "chemical_potentials_from_elements_at_0_K_eV": {"Mn": -2.13, "Hf": -5.01}, "in_equilibrium_with": ["solid MnS₂ (structure by analogy)"]}, "unpaired_electrons": {"0": 3, "-1": 4}, "capture_of_a_carrier": {"check_of_the_relaxation_energy": {"method": "r²SCAN+rVV10 in VASP, on its own structures, corrected for each cell's size", "in_the_first_supercell_at_one_k_point_eV": 0.5, "in_108_atoms_with_four_k_points_eV": 0.51}, "charge_before": -1, "captures": "hole", "zero_phonon_line_eV": 1.05, "relaxation_energy_eV": 0.5, "mean_phonon_energy_meV": 28, "huang_rhys_factor": 17.9, "classical_barrier_to_nonradiative_capture_eV": 0.15, "emission_peak_if_radiative_eV": 0.55, "emission_width_at_300_K_eV": 0.4}, "further_charges_may_be_stable": true}, "bader_charges": {"method": "Bader's partition of r²SCAN+rVV10's density in our DFT code, on VASP's structures and spins, in units of e. They are usually much smaller than formal charges.", "by_the_cell's_charge": {"0": {"guest": 1.37, "atom_that_it_replaces": 2.25, "nearest_neighbours": [{"element": "S", "count": 6, "mean_charge": -0.98, "in_the_perfect_crystal": -1.12}]}, "−1": {"guest": 1.35, "atom_that_it_replaces": 2.25, "nearest_neighbours": [{"element": "S", "count": 6, "mean_charge": -1.06, "in_the_perfect_crystal": -1.12}]}}}, "second_code": {"method": "Our DFT code repeated the stable states in r²SCAN+rVV10 as single points on VASP's structures and spins, with its own PAW files and its own energies of the elements. It then searched each for a lower electronic state, with the spin free and the atoms held. The structures, the band edges, any change in a larger supercell and any hydrogen-like estimate are taken from the first calculation, so those aren't checked.", "levels_above_valence_band": {"(0/−1)": {"VASP_eV": 1.05, "dft_eV": 1.05, "difference_as_percent_of_the_gap": 0.3}}, "formation_energy_from_the_elements_in_mid_gap": {"VASP_eV": 3.58, "dft_eV": 3.46, "difference_as_percent": -3.1}, "search_by_charge": {"0": "It found no state more than 0.05 eV lower.", "−1": "It found no state more than 0.05 eV lower."}}}, "HSE06": {"method": {"name": "HSE06 supercell at one k-point, with the atoms relaxed from where r²SCAN+rVV10 left them after a search in PBEsol, and corrected for its size, with r²SCAN+rVV10's changes of energy in a larger supercell of 108 atoms at four k-points", "program": "Our DFT code, after the semilocal runs in VASP 6.6.1, with our own scripts for the search, the relaxations and the size correction", "known_error": "As it's run here, against 45 measured levels of 3d metals on a site (19 in Si or Ge), this method was 0.18 eV off on average, or 16% of the gap (101% at worst), where guessing mid-gap is 24% off. Any that it didn't find in the gap (7) count as at its edge. That missed our pass mark, since it often mistook the change from one guest to another. As it's run here, 30 levels of 3d metals were 0.18 eV from measured ones on average, or 21% of their mean depth. Any that it didn't find in the gap (5) count as at its edge. The tests of the method as it's run here weren't blind: the calculation, and our rules for which values count, were refined after results on those cases had been seen, though nothing was fitted to them."}, "values": {"host_band_gap_eV": 1.86, "stable_charges": null, "transition_levels": [{"charges": "+1/0", "above_valence_band_eV": null, "below_conduction_band_eV": null}, {"charges": "0/-1", "above_valence_band_eV": 0.78, "below_conduction_band_eV": 1.08}], "capture_of_a_carrier": {"check_of_the_relaxation_energy": {"method": "r²SCAN+rVV10 in VASP, on its own structures, corrected for each cell's size", "in_the_first_supercell_at_one_k_point_eV": 0.55, "note": "With those four the defect's level is a partly filled band, which can hide a real Jahn–Teller distortion, so that cell's value may itself be too low."}, "charge_before": 0, "captures": "electron", "zero_phonon_line_eV": 1.08, "relaxation_energy_eV": 0.58, "mean_phonon_energy_meV": 32, "huang_rhys_factor": 18.0, "classical_barrier_to_nonradiative_capture_eV": 0.11, "emission_peak_if_radiative_eV": 0.5, "emission_width_at_300_K_eV": 0.43}}}, "DD-RSH-CAM": {"method": {"name": "DD-RSH-CAM supercell at one k-point, with the atoms relaxed from where r²SCAN+rVV10 left them after a search in PBEsol, and corrected for its size, with r²SCAN+rVV10's changes of energy in a larger supercell of 108 atoms at four k-points", "program": "Our DFT code, after the semilocal runs in VASP 6.6.1, with our own scripts for the search, the relaxations and the size correction", "known_error": "As it's run here, against 42 measured levels of 3d metals on a site (19 in Si or Ge), this method was 0.23 eV off on average, or 19% of the gap (89% at worst), where guessing mid-gap is 24% off. Any that it didn't find in the gap (7) count as at its edge. That missed our pass mark, since it often mistook the change from one guest to another. It gave no value for 3 more. As it's run here, 27 levels of 3d metals were 0.44 eV from measured ones on average, or 51% of their mean depth. We count that as a miss. Any that it didn't find in the gap (7) count as at its edge. It gave no value for 3 more, which may be the harder ones. The tests of the method as it's run here weren't blind: the calculation, and our rules for which values count, were refined after results on those cases had been seen, though nothing was fitted to them."}, "values": {"stable_charges": null, "transition_levels": null}}}, "formation_energy_from_the_elements_in_mid_gap": {"about": "The guest comes from its element at 0 K, and any atom that it replaces returns to its own, so no compound limits their chemical potentials. The Fermi level is in the middle of HSE06's gap, and each method has its own lowest charge there. The elements have r²SCAN's structures and magnetic orders in each method, but for weak moments and moves worth under 0.05 eV, and any change that r²SCAN found in a larger supercell is added in each. Unless it's noted otherwise, the r²SCAN and rev-vdW-DF2 values are VASP's, shifted by our DFT code's difference from it on single points in r²SCAN. The HSE06 value comes from the same code and supercells as its levels, with no dispersion forces. The rev-vdW-DF2 value comes from single points in VASP on r²SCAN's structures and spins, at each charge within 0.5 eV of the lowest in r²SCAN. HSE06's and rev-vdW-DF2's formation energies haven't been checked against measurements.", "r²SCAN+rVV10": {"program": "VASP, shifted towards our DFT code", "charge": 0, "energy_eV": 3.46}, "HSE06": {"no_value": "It isn't settled in this method."}, "rev-vdW-DF2": {"program": "VASP, shifted towards our DFT code", "charge": 0, "energy_eV": 3.4}, "agreement": {"on_the_sign": "they agree", "spread_eV": 0.06, "spread_as_percent_of_the_mean_size": 2}}, "explaining_quantities": {"about": "These are for the first supercell, and the charges that came out stable, except those whose energy is only an estimate. Each functional relaxes from the last one's structure, and stops once it's predicted to gain under 8 meV more (16 in r²SCAN, after its first step), so distances may be a few hundredths of an Å off its own minimum, or still the last one's. One k-point can split bonds that should be equal, by as much as 6% for a soft centre in a narrow gap, and so a splitting of that size doesn't show a real distortion. A guest's move off its site may be false too. Orbitals are Kohn–Sham ones at the supercell's one k-point, which misses the band edges, and count from that functional's own valence-band top with no correction for the cell's charge, so they aren't transition levels. The nearest atoms needn't all be bonded.", "host_band_edges_on_r²SCAN+rVV10's_structure_with_the_mean_potentials_aligned": {"r²SCAN+rVV10": {"valence_band_top_eV": 0.0, "conduction_band_bottom_eV": 1.35}, "HSE06": {"valence_band_top_eV": -0.3, "conduction_band_bottom_eV": 1.55}}, "host_static_permittivity_in_r²SCAN_principal_values": [5.4, 35.5, 35.5], "r²SCAN+rVV10": {"moments_and_shares": "within VASP's atomic spheres", "nearest_atoms_of_the_replaced_atom_Å": {"S": [2.54, 2.54, 2.54, 2.54, 2.54, 2.54]}, "by_charge": {"0": {"nearest_atoms_Å": {"S": [2.39, 2.4, 2.4, 2.4, 2.4, 2.41]}, "guest_off_its_site_Å": 0.01, "largest_move_of_a_host_atom_Å": 0.14, "the_cell's_moment_μB": 3, "moment_on_the_guest_μB": 3.21, "highest_filled_orbital": {"eV": -0.15, "percent_on_the_guest": 0}, "lowest_empty_orbital": {"eV": 0.92, "percent_on_the_guest": 44}}, "-1": {"nearest_atoms_Å": {"S": [2.38, 2.38, 2.53, 2.53, 2.54, 2.54]}, "guest_off_its_site_Å": 0.0, "largest_move_of_a_host_atom_Å": 0.15, "the_cell's_moment_μB": 4, "moment_on_the_guest_μB": 3.8, "highest_filled_orbital": {"eV": 0.71, "percent_on_the_guest": 43}, "lowest_empty_orbital": {"eV": 1.31, "percent_on_the_guest": 46}}}}, "HSE06": {"moments_and_shares": "Hirshfeld's and Voronoi's, in our DFT code", "nearest_atoms_of_the_replaced_atom_Å": {"S": [2.54, 2.54, 2.54, 2.54, 2.54, 2.54]}, "by_charge": {"+1": {"is_settled": false, "nearest_atoms_Å": {"S": [2.38, 2.39, 2.39, 2.41, 2.41, 2.42]}, "guest_off_its_site_Å": 0.02, "largest_move_of_a_host_atom_Å": 0.15, "the_cell's_moment_μB": 2, "moment_on_the_guest_μB": 3.47, "highest_filled_orbital": {"eV": -0.25, "percent_on_the_guest": 0}, "lowest_empty_orbital": {"eV": 0.11, "percent_on_the_guest": 1}}, "0": {"is_settled": false, "nearest_atoms_Å": {"S": [2.4, 2.4, 2.41, 2.41, 2.41, 2.41]}, "guest_off_its_site_Å": 0.01, "largest_move_of_a_host_atom_Å": 0.14, "the_cell's_moment_μB": 3, "moment_on_the_guest_μB": 3.44, "highest_filled_orbital": {"eV": -0.14, "percent_on_the_guest": 1}, "lowest_empty_orbital": {"eV": 1.3, "percent_on_the_guest": 27}}, "-1": {"is_settled": false, "nearest_atoms_Å": {"S": [2.39, 2.39, 2.54, 2.54, 2.55, 2.55]}, "guest_off_its_site_Å": 0.0, "largest_move_of_a_host_atom_Å": 0.16, "the_cell's_moment_μB": 4, "moment_on_the_guest_μB": 3.94, "highest_filled_orbital": {"eV": 0.38, "percent_on_the_guest": 18}, "lowest_empty_orbital": {"eV": 1.76, "percent_on_the_guest": 31}}}}, "DD-RSH-CAM": {"moments_and_shares": "Hirshfeld's and Voronoi's, in our DFT code", "nearest_atoms_of_the_replaced_atom_Å": {"S": [2.54, 2.54, 2.54, 2.54, 2.54, 2.54]}, "by_charge": {"+1": {"is_settled": false, "nearest_atoms_Å": {"S": [2.44, 2.45, 2.45, 2.46, 2.46, 2.46]}, "guest_off_its_site_Å": 0.01, "largest_move_of_a_host_atom_Å": 0.1, "the_cell's_moment_μB": 2, "moment_on_the_guest_μB": 4.05, "highest_filled_orbital": {"eV": -0.27, "percent_on_the_guest": 0}, "lowest_empty_orbital": {"eV": 0.39, "percent_on_the_guest": 1}}, "0": {"is_settled": false, "nearest_atoms_Å": {"S": [2.47, 2.47, 2.47, 2.47, 2.47, 2.47]}, "guest_off_its_site_Å": 0.0, "largest_move_of_a_host_atom_Å": 0.08, "the_cell's_moment_μB": 3, "moment_on_the_guest_μB": 4.07, "highest_filled_orbital": {"eV": -0.11, "percent_on_the_guest": 1}, "lowest_empty_orbital": {"eV": 1.02, "percent_on_the_guest": 16}}, "-1": {"is_settled": false, "nearest_atoms_Å": {"S": [2.43, 2.43, 2.58, 2.58, 2.58, 2.58]}, "guest_off_its_site_Å": 0.0, "largest_move_of_a_host_atom_Å": 0.11, "the_cell's_moment_μB": 4, "moment_on_the_guest_μB": 4.28, "highest_filled_orbital": {"eV": 0.13, "percent_on_the_guest": 8}, "lowest_empty_orbital": {"eV": 1.53, "percent_on_the_guest": 21}}}}}, "structure": {"host": {"relaxed_in": "r²SCAN+rVV10", "relaxed_by": "our DFT code", "cell": {"a": 3.63, "c": 5.88}, "sites": [["Hf", "1a", 0, 0, 0], ["S", "2d", "1/3", "2/3", 0.2446]], "starting_structure": "a calculated one from the Materials Project"}, "defect_in_r²SCAN+rVV10": {"supercell_vectors_Å": [[10.891, 0.0, 0.0], [5.446, 9.432, 0.0], [0.0, 0.0, 11.76]], "the_16_nearest_atoms_from_the_guest_by_charge_Å": {"0": [["S", 0.0, 1.96, 1.37], ["S", 1.71, 0.98, -1.37], ["S", -1.71, 0.98, -1.37], ["S", 1.71, -0.99, 1.37], ["S", -1.71, -0.99, 1.37], ["S", 0.0, -1.98, -1.37], ["Hf", 3.61, 0.0, 0.0], ["Hf", 1.8, 3.13, 0.0], ["Hf", -1.8, -3.13, 0.0], ["Hf", -3.61, 0.0, 0.0], ["Hf", -1.81, 3.13, 0.0], ["Hf", 1.8, -3.13, 0.0], ["S", 3.63, 2.1, 1.43], ["S", -3.63, 2.1, 1.42], ["S", 0.0, 4.2, -1.42], ["S", 3.63, -2.1, -1.42]], "-1": [["S", -1.71, -0.99, 1.33], ["S", 1.72, 0.99, -1.33], ["S", -0.01, 2.08, 1.44], ["S", 0.02, -2.08, -1.44], ["S", 1.8, -1.05, 1.44], ["S", -1.8, 1.05, -1.44], ["Hf", 1.76, 3.11, 0.07], ["Hf", -1.76, -3.11, -0.07], ["Hf", -3.58, 0.03, -0.07], ["Hf", 3.58, -0.03, 0.07], ["Hf", -1.8, 3.12, 0.0], ["Hf", 1.81, -3.12, 0.0], ["S", -3.64, 2.09, 1.41], ["S", -0.01, -4.2, 1.41], ["S", 0.01, 4.2, -1.41], ["S", 3.65, -2.09, -1.41]]}}}, "notes": {"on all the methods": ["Charges from +3 to −1 were calculated, in a supercell of 54 atoms whose images lie 10.9 Å apart. There, at one mean-value k-point, away from Γ, VASP relaxed 36 defect structures with PBEsol, and then, with r²SCAN+rVV10, the best at each charge that the defect held. A relaxation stops, often at its first step in the second functional, once it is predicted to gain under 4 meV more in the first or 8 meV in the second (16 after its first step), and that gain is counted. One that runs out of steps may have up to 50 meV left. The size correction (after Kumagai and Oba) uses a static permittivity of 5 to 36 by axis. Of the structures in PBEsol, 8 began from random distortions, at charges of 0 and −1. Where PBEsol left other forms near the best there, the lowest few were relaxed in r²SCAN+rVV10 too. That stage found no clearly lower state that is counted.", "Every value leaves out spin–orbit coupling, which in r²SCAN+rVV10 hardly changes the host's gap.", "The host was relaxed with its symmetry kept. On a coarser k-mesh that both codes took, VASP's gap with the supercell's PAW files differs from our DFT code's in HSE06 by −0.019 eV (−1.0%), and in DD-RSH-CAM by −0.070 eV (−3.4%). The conduction-band bottom is set by our DFT code's gap, so depths below it from VASP's cells would change by as much against VASP's own.", "DD-RSH-CAM's share of exact exchange comes from the electronic permittivity in r²SCAN, and wasn't made self-consistent. Fitted to the screening in the random-phase approximation on r²SCAN's bands, its inverse range is 1.31 Å⁻¹.", "The search can still miss a lower structure. In 91 settled defects of a random sample, twelve further random starting structures at each charge that they held lowered the least energy at some Fermi level by over 0.1 eV in 11, in r²SCAN's first supercell. The median of those falls was 0.4 eV (17% of the gap), and the largest 1.9 eV. Counting unstable charges too, 27 of 424 states fell by over 0.1 eV. This record's values include no such further random structures.", "To scale any error here, 0.1 eV is 5.4% of this crystal's gap in HSE06. The tests and other runs of ours that the methods' notes cite mostly used earlier builds of the programs."], "on r²SCAN+rVV10": ["At a charge of +1, HSE06's search found another spin lower, by up to 2.92 eV. That may not have been run or counted in r²SCAN, so its energy there may be too high, and a level wrong or missing.", "Aligned by the mean electrostatic potential, HSE06's valence-band top lies 0.30 eV below r²SCAN+rVV10's, and its conduction-band bottom 0.20 eV above r²SCAN+rVV10's, whose gap is 1.35 eV with the supercell's settings. Unless it is said below, a deep level stays put while those edges move, so its depth changes by that edge's shift.", "With r²SCAN+rVV10, VASP also relaxed the states that are stable or nearly so in a larger supercell, of 108 atoms whose images lie 13.9 Å apart, and corrected them likewise. That changed their energies by 0.00 eV at 0 and −0.02 eV at −1. In that cell they and the perfect crystal were last relaxed with four k-points in place of one, which by itself changed their energies by up to 0.01 eV. The results include those changes, while the structures and the relaxation that follows a capture are the first cell's. Any other charge takes the change of the nearest one that was repeated. Counting from the valence-band top, the first cell alone gave (0/−1) at 1.06 eV.", "At a charge of 0, with three unpaired electrons and 90% of the atoms' spin on one Mn, it has 6 S at 2.40 Å, where Hf had 6 S at 2.54 Å. At a charge of −1, with four unpaired electrons and 94% of the atoms' spin on one Mn, it has 6 S at 2.38 to 2.54 Å, where Hf had 6 S at 2.54 Å.", "At a charge of −1 the defect can capture a hole from the valence-band top, which frees 1.05 eV. The atoms then move, by 2.8 amu^½ Å in mass-weighted distance, and give 0.50 eV to phonons, so the emission peaks at 0.55 eV. Of that relaxation, 0.21 eV is the correction for the cell's size, mostly for the ions' polarisation beyond it. The motion and its forces are only those within the cell. By the forces that set off that motion, the phonons' mean energy is 28 meV, and so the Huang–Rhys factor is 18. That makes the band 0.28 eV wide at half its height in the cold, and 0.40 eV at 300 K. The two states' parabolas cross 0.15 eV up, which is the classical barrier to capture without light. Any error in HSE06's gap passes into these energies. Stiff modes rule the phonons' mean energy, so the Huang–Rhys factor is a lower bound. This isn't the light of a transition within Mn's own d or f shells, which wasn't calculated. In our tests of an earlier version of this method in GaN, emission peaks were 0.15 to 0.9 eV too low, or 4 to 26% of its gap.", "Where Mn has a partly filled d or f shell, its levels are less sure, since r²SCAN misplaces such a shell.", "No formation energy is given at a charge of +3 or +1, where the spin that lay lowest in PBEsol had some of its charge in a band, so that the one that was kept may be an excited state.", "With the Fermi level less than 0.22 eV below the conduction-band bottom its energy is below zero, so it would form until it had pushed the Fermi level back.", "The chemical potentials rest on energies at 0 K in r²SCAN+rVV10, by our DFT code, of the elements, the host and any competing phases, each relaxed within its symmetry and searched for lower magnetic states in small cells. Those phases were picked from lists of known and predicted crystals by earlier calculations and learned potentials' estimates, so one may have been missed. Unmeasured cells that seem to be only the host with a little of the guest weren't counted.", "The formation energy depends only on the difference between the two chemical potentials, and other pairs may give the same.", "Only the nearest neighbours are listed, so longer bonds may be left out."], "on HSE06": ["Our DFT code then relaxed the perfect cell and six of the defect's structures in HSE06, on the same lattice but without dispersion forces. The perfect cell's atoms moved by up to 0.01 Å, which gained 0.01 eV, and the defect's structures were given the same moves beforehand. The valence-band top and the gap of 1.86 eV are HSE06's by our DFT code for the crystal's own cell, whose atoms were relaxed likewise, but on a k-mesh and with its symmetry kept. That widened the gap by 0.01 eV.", "A carrier is widely spread in the hybrid. In so small a cell such a hole's exchange with itself and the size correction tend to make its level too deep, and it may really be shallow. The levels beside a charge of +1 aren't settled.", "At each structure's end our DFT code searched for a lower electronic state, with the net spin free. The atoms were held in that search, so it can miss a state that is lower only once they have moved. At a charge of +1 the state that counts is that search's, with two unpaired electrons, and lies 2.92 eV below the state with no net spin from which the search began, which is part of its gain on relaxing.", "With r²SCAN+rVV10, VASP also relaxed the states that are stable or nearly so in a larger supercell, of 108 atoms whose images lie 13.9 Å apart, and corrected them likewise. That changed their energies by 0.00 eV at 0 and −0.02 eV at −1. In that cell they and the perfect crystal were last relaxed with four k-points in place of one, which by itself changed their energies by up to 0.01 eV. HSE06 wasn't run in that cell, and its energies at those charges are given the same changes. Any other charge takes the change of the nearest one that was repeated.", "As the Fermi level rises through the gap, the defect's charge seems to go from +1 to 0, then −1. (+1/0) isn't settled, and came out 0.01 eV above the valence-band top and 1.85 eV below the conduction-band bottom. (0/−1) lies 0.78 eV above the valence-band top and 1.08 eV below the conduction-band bottom.", "Counting from the valence-band top, the study from r²SCAN+rVV10's energies, in HSE06's gap of 1.85 eV on r²SCAN's structure, has (0/−1) at 1.05 eV.", "At a charge of +1, with two unpaired electrons and 69% of the atoms' spin on one Mn, it has 6 S at 2.38 to 2.42 Å, where Hf had 6 S at 2.55 Å. At a charge of 0, with three unpaired electrons and 87% of the atoms' spin on one Mn, it has 6 S at 2.41 Å, where Hf had 6 S at 2.55 Å. At a charge of −1, with four unpaired electrons and 92% of the atoms' spin on one Mn, it has 6 S at 2.39 to 2.55 Å, where Hf had 6 S at 2.55 Å.", "In HSE06 some of the charge is in a band at a charge of +3, so that state is left out.", "The defect's own relaxation in HSE06 gained 2.97 eV at +1, 0.02 eV at 0 and 0.02 eV at −1. At a charge of +1 a carrier has a wide orbital, which in so small a cell gains up to 0.11 eV too much by exchange with itself, so it may be bound that much less.", "At a charge of 0 the defect can capture an electron from the conduction-band bottom, which frees 1.08 eV. The atoms then move, by 3.0 amu^½ Å in mass-weighted distance, and give 0.58 eV to phonons, so the emission peaks at 0.50 eV. Of that relaxation, 0.19 eV is the correction for the cell's size, mostly for the ions' polarisation beyond it. The motion and its forces are only those within the cell. By the forces that set off that motion, the phonons' mean energy is 32 meV, and so the Huang–Rhys factor is 18. That makes the band 0.32 eV wide at half its height in the cold, and 0.43 eV at 300 K. The two states' parabolas cross 0.11 eV up, which is the classical barrier to capture without light. Any error in HSE06's gap passes into these energies. Stiff modes rule the phonons' mean energy, so the Huang–Rhys factor is a lower bound. This isn't the light of a transition within Mn's own d or f shells, which wasn't calculated. This hybrid's light, as it's calculated here, wasn't checked against measurement.", "Where Mn has a partly filled d or f shell, its levels are less sure, since its starting structures and spins come from semilocal functionals, and a hybrid too can misplace such a shell.", "Only the nearest neighbours are listed, so longer bonds may be left out."], "on DD-RSH-CAM": ["Our DFT code then relaxed the perfect cell and six of the defect's structures in DD-RSH-CAM, on the same lattice but without dispersion forces. The perfect cell's atoms moved by up to 0.01 Å, which gained 0.02 eV, and the defect's structures were given the same moves beforehand. The valence-band top and the gap of 2.07 eV are DD-RSH-CAM's by our DFT code for the crystal's own cell, whose atoms were relaxed likewise, but on a k-mesh and with its symmetry kept. That hardly changed the gap. DD-RSH-CAM's share of exact exchange falls from 100% at short range to 13% at long range, which is the inverse of the crystal's electronic permittivity, and is half way between at 0.4 Å. Where a band edge is made of d levels whose shell isn't full, DD-RSH-CAM's gap can be far too wide: by 1 to 3 eV in the monoxides from MnO to NiO (Liu et al., 2020, J. Phys.: Condens. Matter 32, 015502). In our tests it is 0.7 eV too wide in TiO₂, whose shell is empty, and in LiCoO₂, whose cobalt has no moment, it is 6.5 eV where HSE06 gives 4.2.", "At each structure's end our DFT code searched for a lower electronic state, with the net spin free. The atoms were held in that search, so it can miss a state that is lower only once they have moved. At a charge of +1 the state that counts is that search's, with two unpaired electrons, and lies 3.96 eV below the state with no net spin from which the search began, which is part of its gain on relaxing.", "With r²SCAN+rVV10, VASP also relaxed the states that are stable or nearly so in a larger supercell, of 108 atoms whose images lie 13.9 Å apart, and corrected them likewise. That changed their energies by 0.00 eV at 0 and −0.02 eV at −1. In that cell they and the perfect crystal were last relaxed with four k-points in place of one, which by itself changed their energies by up to 0.01 eV. DD-RSH-CAM wasn't run in that cell, and its energies at those charges are given the same changes. Any other charge takes the change of the nearest one that was repeated.", "Its levels in DD-RSH-CAM aren't settled, since at a charge of +1 a carrier has a wide orbital, which in so small a cell gains up to 0.2 eV too much by exchange with itself.", "Counting from the valence-band top, the study from r²SCAN+rVV10's energies, in HSE06's gap of 1.9 eV, has (0/−1) at 1.05 eV. That puts (0/−1) 0.81 eV below HSE06's conduction-band bottom.", "These further numbers aren't settled. A state at a charge of +3 isn't counted, since some of the charge is in a band. If it is counted, then by DD-RSH-CAM's own states, at +3, +1, 0 and −1, (+3/+1) lies 0.12 eV above the valence-band top, (+1/0) lies 0.17 eV above the valence-band top and (0/−1) lies 0.53 eV above the valence-band top. The energy of so spread a hole depends on the cell. At its one k-point, the perfect crystal's highest filled level lies 0.21 eV below the valence-band top, and the hole gains up to 0.23 eV by exchange with itself."]}, "run_times": ["HSE06 single point, with a search for lower states, in our DFT code, 2 runs (54 atoms): 388 to 514 s each on 8 vCPUs (AMD EPYC).", "HSE06 relaxation, with a search for lower states, in our DFT code, 7 runs (54 atoms): 181 to 1,937 s each on 8 vCPUs (AMD EPYC, Intel Xeon).", "HSE06 band edges of the host in our DFT code, 2 runs (3 atoms): 8 to 14 s each on 16 vCPUs (AMD EPYC, Intel Xeon).", "HSE06 relaxation of the host's own cell in our DFT code (3 atoms): 13 s on 8 vCPUs (Intel Xeon).", "DD-RSH-CAM single point, with a search for lower states, in our DFT code (54 atoms): 474 s on 8 vCPUs (AMD EPYC).", "DD-RSH-CAM relaxation, with a search for lower states, in our DFT code, 7 runs (54 atoms): 589 to 4,088 s each on 8 vCPUs (AMD EPYC, Intel Xeon).", "DD-RSH-CAM band edges of the host in our DFT code, 2 runs (3 atoms): 10 to 20 s each on 16 vCPUs (AMD EPYC, Intel Xeon).", "DD-RSH-CAM relaxation of the host's own cell in our DFT code (3 atoms): 11 s on 8 vCPUs (AMD EPYC).", "HSE06 single point of a reference in our DFT code, 2 runs (2 to 29 atoms): 97 to 716 s each on 8 vCPUs (AMD EPYC, Intel Xeon).", "r²SCAN+rVV10 single point, with a search for lower states, in our DFT code, 3 runs (54 atoms): 75 to 249 s each on 8 vCPUs (AMD EPYC, Intel Xeon).", "r²SCAN+rVV10 single point of a reference in our DFT code, 2 runs (2 to 29 atoms): 21 to 79 s each on 8 vCPUs (AMD EPYC, Intel Xeon)."]}